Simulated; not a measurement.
{"material": "amorphous B₀.₅La₀.₅O₀.₉₁N₀.₃₉ on GaN", "family": "amorphous insulators on GaN and silicon carbide", "design": {"channel": "GaN", "host": "B", "guest": "La", "share": 0.5, "nitrogen": 0.3}, "what": "one cell of amorphous B₀.₅La₀.₅O₀.₉₁N₀.₃₉", "formula": "La23B23N18O42", "method": "Quenched from the melt with the learned potential PET-MAD, which also gave the vibrations, and relaxed with its cell in r²SCAN (our DFT code). The gap with vibrations is from one snapshot, so its difference from the gap at rest is noisy. A gap is at Γ. It passes over one filled level for every 20 anions, and up to as many empty ones that are spread over fewer than ten atoms. The optical permittivity is from r²SCAN in VASP.", "check_against_measurements": {"summary": "Barriers for holes were compared with 18 photoemission values from three groups, mostly of simple oxides on GaN. A change of insulator within one group's values was 0.63 eV off, against 1.03 eV for predicting no change, but among the metal oxides alone it was hardly better than predicting no change. Barriers for electrons failed the same check (1.6 eV off, no better than no change), and oxynitrides, the interface's own dipole and the other properties are unchecked.", "properties": {"barrier for holes": {"bar": "missed, with an error in a change of 0.63 eV, where 0.5 was allowed and predicting no change gives 1.03", "least_change_taken_as_resolved": "0.65 eV"}}, "failed": {"barrier for electrons": "an error in a change of 1.63 eV, against a bar of 0.50 and 1.60 for predicting no change"}}, "known_limit": "Against 12 measured cases on GaN and SiC, ten of this method's conduction edges were within about 0.8 eV, as often high as low. MgO's was about 3 eV too low, and that of an oxide of Al and Ti 1.5 eV too high. So a change in the barrier for electrons between insulators was no better than predicting none.", "caveats": ["By our own rule, a cell is partly crystallised if its cations' strongest Bragg peak is over half a perfect crystal's. Glassy ones have 0.15 to 0.4 of it, and some lie between.", "The hybrid's gaps of these glasses can miss those of real films by about 2 eV either way. Silica's is 9.9 eV against a measured 8.9 (Afanas'ev and Stesmans, 2000), and MgO's barriers on GaN are 2.3 eV for holes and 0.1 for electrons, against a measured 1.2 and 2.8 (Supardan and colleagues, 2019)."], "quench_ps": 13.8, "partly_crystallised": false, "density_g_cm3": 4.574, "optical_permittivity_zz": 3.708, "gap_ev": {"r2scan": 3.592, "hse06": 4.471, "dielectric_dependent_pbe0": 5.368, "dielectric_dependent_pbe0_with_vibrations": 5.242}, "cations": {"B": {"anions_around": 2.696, "median_bond_angstrom": 1.388}, "La": {"anions_around": 7.261, "median_bond_angstrom": 2.54}}, "largest_force_left_ev_angstrom": 0.31, "structure_from_learned_potential": {"lattice_angstrom": [[11.714, 0.0, 0.0], [0.0, 11.714, 0.0], [0.0, 0.0, 11.714]], "sites_fractional": [["La", 0.5476, 0.2824, 0.8196], ["La", 0.1179, 0.7195, 0.7147], ["B", 0.7351, 0.3777, 0.9718], ["La", 0.335, 0.1031, 0.6335], ["N", 0.2951, 0.8813, 0.7708], ["La", 0.6109, 0.5229, 0.1234], ["La", 0.6283, 0.9379, 0.6741], ["B", 0.7903, 0.57, 0.3266], ["N", 0.6538, 0.8624, 0.4682], ["O", 0.2164, 0.6005, 0.868], ["O", 0.512, 0.1801, 0.9961], ["La", 0.2617, 0.405, 0.7796], ["N", 0.2606, 0.5152, 0.5863], ["La", 0.5931, 0.6758, 0.4292], ["N", 0.7957, 0.4832, 0.7426], ["O", 0.8932, 0.3535, 0.4673], ["O", 0.5278, 0.2597, 0.1778], ["O", 0.0162, 0.3672, 0.973], ["O", 0.1913, 0.2325, 0.5296], ["B", 0.6577, 0.9423, 0.3897], ["La", 0.2246, 0.7822, 0.4188], ["B", 0.6002, 0.4515, 0.5947], ["N", 0.5806, 0.5613, 0.5973], ["N", 0.2623, 0.878, 0.9858], ["O", 0.1825, 0.1082, 0.7708], ["La", 0.4565, 0.1099, 0.3109], ["B", 0.1076, 0.2993, 0.0055], ["B", 0.3523, 0.8392, 0.672], ["O", 0.1003, 0.8622, 0.8571], ["B", 0.5298, 0.2765, 0.5398], ["B", 0.7202, 0.0675, 0.2208], ["N", 0.9127, 0.8519, 0.2393], ["N", 0.6107, 0.3357, 0.5973], ["N", 0.6792, 0.1257, 0.1211], ["N", 0.189, 0.2476, 0.9291], ["O", 0.1154, 0.9369, 0.5334], ["B", 0.2216, 0.8741, 0.8706], ["O", 0.0097, 0.1508, 0.8682], ["O", 0.9026, 0.3065, 0.2689], ["La", 0.428, 0.997, 0.9221], ["B", 0.8346, 0.8273, 0.72], ["O", 0.813, 0.9251, 0.7793], ["O", 0.4087, 0.4021, 0.9194], ["O", 0.0649, 0.0645, 0.3808], ["B", 0.9175, 0.9689, 0.2022], ["B", 0.8579, 0.7437, 0.2333], ["O", 0.3036, 0.2342, 0.2687], ["B", 0.1298, 0.1666, 0.8573], ["O", 0.0936, 0.3469, 0.6646], ["N", 0.3216, 0.7296, 0.6151], ["B", 0.305, 0.6177, 0.602], ["O", 0.6867, 0.5192, 0.3209], ["O", 0.3497, 0.6157, 0.3587], ["O", 0.189, 0.8468, 0.233], ["O", 0.1311, 0.4499, 0.3385], ["La", 0.656, 0.6201, 0.7954], ["B", 0.8921, 0.5398, 0.7247], ["O", 0.7681, 0.2821, 0.9099], ["La", 0.3646, 0.812, 0.1407], ["O", 0.5006, 0.6628, 0.2353], ["N", 0.6483, 0.0251, 0.313], ["La", 0.1825, 0.0776, 0.2121], ["La", 0.3538, 0.3205, 0.0823], ["La", 0.0308, 0.4723, 0.1701], ["O", 0.7801, 0.3984, 0.0776], ["La", 0.0449, 0.5, 0.5141], ["B", 0.8878, 0.3802, 0.3558], ["N", 0.0029, 0.5578, 0.7116], ["La", 0.3021, 0.3787, 0.4059], ["O", 0.4299, 0.906, 0.6126], ["O", 0.5168, 0.0828, 0.7598], ["O", 0.9431, 0.8091, 0.6754], ["B", 0.0995, 0.249, 0.5981], ["O", 0.1238, 0.2883, 0.1221], ["B", 0.1917, 0.6062, 0.9746], ["B", 0.1461, 0.0111, 0.447], ["O", 0.006, 0.0054, 0.1264], ["B", 0.8439, 0.6817, 0.0182], ["N", 0.8031, 0.6907, 0.3323], ["B", 0.4161, 0.5846, 0.2692], ["O", 0.067, 0.6993, 0.4901], ["N", 0.8691, 0.6718, 0.1279], ["O", 0.3827, 0.2745, 0.7176], ["La", 0.8693, 0.2, 0.0851], ["O", 0.4147, 0.4792, 0.2166], ["O", 0.2593, 0.0106, 0.4105], ["La", 0.897, 0.8275, 0.4666], ["O", 0.5282, 0.8671, 0.0352], ["O", 0.3679, 0.0114, 0.1649], ["O", 0.8284, 0.6882, 0.9123], ["N", 0.8434, 0.0599, 0.2364], ["La", 0.9977, 0.007, 0.715], ["O", 0.0029, 0.1811, 0.6058], ["N", 0.1602, 0.6145, 0.0819], ["B", 0.5626, 0.7886, 0.9554], ["O", 0.8524, 0.9998, 0.5498], ["O", 0.5835, 0.6767, 0.9866], ["B", 0.5764, 0.1868, 0.0977], ["O", 0.5657, 0.8228, 0.8422], ["O", 0.8898, 0.5009, 0.331], ["N", 0.4514, 0.2217, 0.483], ["La", 0.0685, 0.8167, 0.0726], ["O", 0.6448, 0.4439, 0.9351], ["La", 0.927, 0.3268, 0.7835], ["La", 0.8855, 0.1473, 0.4319], ["O", 0.7476, 0.7611, 0.6764]]}, "structure_after_r2scan": {"lattice_angstrom": [[11.927, 0.054, -0.597], [0.054, 11.878, -0.076], [-0.597, -0.076, 11.224]], "sites_fractional": [["La", 0.5053, 0.2724, 0.8367], ["La", 0.13, 0.7376, 0.7196], ["B", 0.7336, 0.3688, 0.9195], ["La", 0.3131, 0.0783, 0.6692], ["N", 0.2989, 0.8846, 0.8071], ["La", 0.603, 0.4941, 0.0816], ["La", 0.6028, 0.9513, 0.6834], ["B", 0.801, 0.5886, 0.3042], ["N", 0.612, 0.8992, 0.4607], ["O", 0.2525, 0.6248, 0.8917], ["O", 0.439, 0.1814, 0.0234], ["La", 0.2516, 0.428, 0.7879], ["N", 0.2737, 0.5158, 0.5888], ["La", 0.6323, 0.6993, 0.4326], ["N", 0.8411, 0.5097, 0.7245], ["O", 0.8855, 0.3506, 0.4496], ["O", 0.5648, 0.3009, 0.1369], ["O", 0.9941, 0.3814, 0.982], ["O", 0.1652, 0.182, 0.5275], ["B", 0.6775, 0.9676, 0.4082], ["La", 0.2838, 0.8082, 0.4402], ["B", 0.5557, 0.4586, 0.5577], ["N", 0.5823, 0.5649, 0.57], ["N", 0.2568, 0.9156, 0.027], ["O", 0.1655, 0.105, 0.795], ["La", 0.4798, 0.0685, 0.3447], ["B", 0.1015, 0.3354, 0.9976], ["B", 0.3523, 0.8321, 0.7122], ["O", 0.104, 0.877, 0.8677], ["B", 0.5271, 0.2384, 0.5561], ["B", 0.6993, 0.0672, 0.2102], ["N", 0.8954, 0.8684, 0.2058], ["N", 0.525, 0.3504, 0.5494], ["N", 0.593, 0.0896, 0.1425], ["N", 0.1553, 0.2871, 0.9015], ["O", 0.1295, 0.9611, 0.5683], ["B", 0.2224, 0.8959, 0.9022], ["O", 0.9967, 0.1568, 0.8784], ["O", 0.9119, 0.3151, 0.2439], ["La", 0.4545, 0.9811, 0.9733], ["B", 0.8248, 0.8262, 0.6737], ["O", 0.8036, 0.9224, 0.7387], ["O", 0.4083, 0.4075, 0.938], ["O", 0.0641, 0.0428, 0.3752], ["B", 0.897, 0.9837, 0.1678], ["B", 0.8608, 0.7548, 0.217], ["O", 0.3328, 0.1943, 0.2721], ["B", 0.1119, 0.1792, 0.8623], ["O", 0.1044, 0.3493, 0.6203], ["N", 0.3325, 0.7188, 0.6648], ["B", 0.3154, 0.6147, 0.6237], ["O", 0.6921, 0.5584, 0.2802], ["O", 0.4096, 0.6613, 0.3438], ["O", 0.1628, 0.8364, 0.2608], ["O", 0.127, 0.4425, 0.3587], ["La", 0.6808, 0.615, 0.7667], ["B", 0.9427, 0.5553, 0.7389], ["O", 0.774, 0.2752, 0.8617], ["La", 0.3504, 0.7599, 0.1449], ["O", 0.4333, 0.5568, 0.1662], ["N", 0.7008, 0.0547, 0.3407], ["La", 0.2034, 0.0362, 0.2212], ["La", 0.3534, 0.3422, 0.1249], ["La", 0.0331, 0.4912, 0.1713], ["O", 0.7723, 0.3904, 0.0359], ["La", 0.0463, 0.522, 0.5085], ["B", 0.8879, 0.3831, 0.3367], ["N", 0.0547, 0.5544, 0.7412], ["La", 0.289, 0.3485, 0.4601], ["O", 0.4091, 0.8965, 0.6334], ["O", 0.4951, 0.0732, 0.8048], ["O", 0.9346, 0.8014, 0.6502], ["B", 0.087, 0.2391, 0.5862], ["O", 0.1517, 0.3393, 0.1132], ["B", 0.1983, 0.6217, 0.9835], ["B", 0.1496, 0.0298, 0.4701], ["O", 0.9977, 0.0219, 0.123], ["B", 0.8547, 0.6868, 0.0035], ["N", 0.8318, 0.7051, 0.328], ["B", 0.4089, 0.5561, 0.285], ["O", 0.1101, 0.7144, 0.5014], ["N", 0.8834, 0.6722, 0.1195], ["O", 0.3489, 0.2775, 0.7056], ["La", 0.8833, 0.2122, 0.0517], ["O", 0.3778, 0.4556, 0.3264], ["O", 0.2619, 0.0173, 0.4396], ["La", 0.9724, 0.8505, 0.4306], ["O", 0.5105, 0.798, 0.049], ["O", 0.3813, 0.9155, 0.272], ["O", 0.8473, 0.7075, 0.8939], ["N", 0.808, 0.0663, 0.1661], ["La", 0.9848, 0.0075, 0.7145], ["O", 0.9881, 0.1901, 0.6126], ["N", 0.1536, 0.6333, 0.0848], ["B", 0.5694, 0.7612, 0.9555], ["O", 0.8834, 0.9965, 0.5188], ["O", 0.6156, 0.6549, 0.9603], ["B", 0.5389, 0.1909, 0.104], ["O", 0.5758, 0.8294, 0.8581], ["O", 0.8869, 0.504, 0.317], ["N", 0.5139, 0.129, 0.5587], ["La", 0.0517, 0.8251, 0.0735], ["O", 0.6428, 0.4303, 0.8683], ["La", 0.9393, 0.3346, 0.7612], ["La", 0.8894, 0.1462, 0.4033], ["O", 0.7348, 0.7582, 0.632]]}, "run_times": ["r²SCAN and HSE06 on the channel's crystal in our DFT code (4 atoms): 11 s on 16 vCPUs (Intel Xeon).", "melt, quench and vibrations of the glass with PET-MAD, 6 runs (106 atoms): 2,447 to 2,637 s each on 4 vCPUs (AMD EPYC).", "r²SCAN relaxation of the glass in our DFT code, 6 runs (106 atoms): 281 to 1,489 s each on 16 vCPUs (AMD EPYC, Intel Xeon).", "levels of the glass in our DFT code, once with HSE06 and twice with dielectric-dependent PBE0, 6 runs (106 atoms): 204 to 820 s each on 16 vCPUs (AMD EPYC, Intel Xeon).", "melt and quench of the insulator on the channel with PET-MAD, 10 runs (291 atoms): 855 to 1,903 s each on 16 vCPUs (AMD EPYC, Intel Xeon).", "r²SCAN relaxation of the stack in our DFT code, 10 runs (381 atoms): 616 to 1,017 s each on 16 vCPUs (AMD EPYC, Intel Xeon)."]}